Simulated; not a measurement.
{"formula": "MnI2", "space_group": "P-3m1", "property": "relaxed structure and ground state", "method": {"name": "LAK", "program": "VASP 6.6.1", "in_general": "The crystal is relaxed with density functional theory in VASP, a plane-wave PAW code, using LAK, a meta-GGA functional, with spin. DFT starts from a learned potential's guess (PET-MAD or PET-OMat) where that lies near the starting structure, and from the starting structure too where the guess goes far. A few collinear magnetic orders are tried wherever a moment survives, and the relaxation keeps the starting symmetry unless such an order lowers it. All this is at 0 K, for perfectly ordered crystals, without zero-point energy, spin–orbit coupling, a Hubbard U or long-range dispersion forces. VASP gives the energies, forces and stresses, and our own optimiser moves the atoms and the cell, with the stress corrected for the finite cutoff.", "caveats": ["Spin–orbit coupling, which is left out, may narrow this gap. In our tests on 207 iodides, pooled over methods from PBE and r²SCAN to hybrids and G₀W₀, it took 0.2 eV off the gap in the median, and up to 0.5."]}, "structure": {"cell": {"a": 4.23, "c": 7}, "sites": [["Mn", "1a", 0, 0, 0], ["I", "2d", "1/3", "2/3", 0.2384]], "relaxed_in": "LAK", "starting_structure": "a calculated one from the Materials Project", "before_relaxation": {"space_group": "P-3m1", "cell": {"a": 4.169, "c": 7.146}, "sites": [["Mn", "1a", 0, 0, 0], ["I", "2d", "1/3", "2/3", 0.2309]]}}, "values": {"volume_Å3_per_atom": 36.16, "density_g_per_cm3": 4.73, "formation_energy_eV_per_atom": -0.821, "band_gap_eV": 2.8, "least_direct_gap_eV": 2.85, "magnetic_order": "antiferromagnetic", "net_spin_moment_μB_per_formula_unit": 0.0, "largest_atomic_spin_moment_μB": 4.58}, "measured": ["Measured at an unlisted temperature: a = 4.160 Å and c = 6.820 Å (Wyckoff, Crystal Structures, volume 1, 1963; COD 9009110). The relaxed volume is 6.1% larger. Only the cell is compared, since that entry's coordinates are uncertain."], "notes_on_the_results": {"notes": ["Relaxed MnI₂: space group P-3m1, 3 atoms in the primitive cell, 36.16 Å³ per atom, 4.73 g/cm³", "Neighbours: Mn has 6 I at 2.96 Å [MnI₆ octahedron]. I has 3 Mn at 2.96 Å.", "The strongest bonds, judged by their lengths, form layers, and the shortest contact between those is I–I at 4.40 Å.", "Formation energy: −0.821 eV per atom, from antiferromagnetic δ-Mn (space group Im-3m, not its usual form) and solid I₂ (space group Cmce).", "Magnetism: antiferromagnetic, with no net moment. Spins are opposed in 2/3 of the Mn–Mn pairs at 4.23 Å. The spins form (110) layers 2.1 Å apart, two up and two down. The moments within atomic spheres, whose radii are about 0.4 of each atom's shortest bond and so grow with it, are Mn ±4.58 μB.", "This is the lowest state found from six collinear starts. On the structure relaxed from parallel spins, rougher runs with fewer k-points give the states these energies in meV per Mn, by the share of Mn–Mn pairs that are opposed: this order (2/3 at 4.24 Å, none at 6.99 Å and 1/3 at 7.34 Å), −2.7; 2/3 at 4.24 Å, all at 6.99 Å and 1/3 at 7.34 Å, −2.4; none at 4.24 Å, all at 6.99 Å and none at 7.34 Å, −1.9; 2/3 at 4.24 Å, all at 6.99 Å and 2/3 at 7.34 Å, −1.4; parallel, 0. With each relaxed and with the full k-points, this state lies 2.4 meV per Mn below parallel spins. The list leaves out further states, from −0.7 up.", "Band gap (LAK): 2.80 eV, indirect. The least direct gap is 2.85 eV. That is in the zone of the magnetic cell, which is 4 times as large as the crystal's primitive cell and folds its bands. Spin–orbit coupling, which is left out, may narrow this gap. In our tests on 207 iodides, pooled over methods from PBE and r²SCAN to hybrids and G₀W₀, it took 0.2 eV off the gap in the median, and up to 0.5."]}, "run_times": {"this_calculation": ["VASP, LAK single point, 8 runs (spin-polarised, light settings): from 41 s (3 atoms, 75 k-points) to 3.4 min (6 atoms, 36 k-points) on 4 vCPUs, summing to 14 min.", "VASP, LAK single point, 2 runs (12 atoms, spin-polarised, light settings): 2.8 min (36 k-points) and 6.2 min (48 k-points) on 16 vCPUs.", "The learned potential PET-OMat, finite-difference Hessian to precondition DFT's relaxation, 5 runs: from 8 s (3 atoms) to 11 s (12 atoms) on 4 vCPUs (Intel Xeon), summing to 46 s.", "VASP, LAK relaxation (3 atoms, 75 k-points, spin-polarised, 5 steps): 8.6 min on 4 vCPUs (AMD EPYC).", "VASP, LAK relaxation, 3 runs (spin-polarised, 3 steps): from 2.7 min (3 atoms, 240 k-points) to 8.8 min (6 atoms, 144 k-points) on 16 vCPUs, summing to 16 min.", "VASP, LAK relaxation (12 atoms, 72 k-points, spin-polarised, 3 steps): 12 min on 32 vCPUs (Intel Xeon).", "VASP, LAK single point with band energies (12 atoms, 72 k-points, bands at 188 k-points, spin-polarised): 53 min on 16 vCPUs (AMD EPYC).", "Together these used 29 vCPU-hours."]}}